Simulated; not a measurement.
{"formula": "Pd3Si", "space_group": "Pnma", "property": "dilute substitutional solute", "of": {"solute": "Sr"}, "method": {"name": "r²SCAN supercell, relaxed in a fixed cell and corrected for its strain", "program": "dft", "known_error": "In pure non-magnetic metals, plain r²SCAN missed 22 measured heats of solution by 0.13 eV on average and up to 0.5, 32 changes of volume by 0.6 Å³ and up to 3.8, with transition metals' the worst, and 18 bindings with a vacancy by 0.07 eV and up to 0.2, and all three heats at saturation were 0.3 to 0.7 eV too high; no compound was checked."}, "notes": ["One atom of Sr took the place of one of Pd or Si in a supercell of 64 atoms that repeats every 10.6 Å, and the atoms were relaxed in the fixed cell. Each of three unlike sites was calculated.", "An element's sites are numbered in the order in which the structure lists them."], "caution": "The crystal's structure or ground state is in some doubt; see the notes after the results.", "structure": {"cell": {"a": 5.829, "b": 7.549, "c": 5.276}, "sites": [["Pd", "4c", 0.0055, 0.25, 0.0973], ["Pd", "8d", 0.1777, 0.0525, 0.6759], ["Si", "4c", 0.393, 0.25, 0.9692]], "relaxed_in": "r²SCAN", "starting_structure": "a calculated one from the Materials Project"}, "values": {"replaces": "Pd", "site": ["Pd", "4c", 0.0055, 0.25, 0.0973], "heat_of_solution_from_its_element_eV": 0.36, "chemical_potential_of_the_replaced_atom_for_that_heat_from_its_element_eV": -0.38, "heat_of_solution_at_saturation_eV": 2.06, "change_of_volume_Å3_per_solute_atom": 16.9}, "ground_state": {"method": "r²SCAN", "program": "dft", "energy_above_hull_meV_per_atom": 0, "magnetic_order": "none"}, "notes_on_the_results": {"notes": ["Its heat of solution on Pd1 is 0.36 eV, counted from fcc Sr (space group Fm-3m, ferromagnetic in r²SCAN, unlike the real metal; the moments lower that metal by about 8 meV per Sr atom). That is for the growth of the host that favours the solute most, with a chemical potential, counted from the element at 0 K, of −0.38 eV for Pd, in equilibrium with solid Pd₂Si from the Materials Project. The heat would be 0.94 eV on Si and 1.06 eV on Pd2, in the growth that favours each. So those differences needn't be site preferences. The Sr prefers the site of Pd1 to that of Si by 1.62 eV where the host is grown poorest in Pd, and the site of Pd1 to that of Si by 0.23 eV where it is poorest in Si. At saturation the heat on Pd1 is 2.06 eV, with chemical potentials, counted from the elements at 0 K, of −1.69 eV for Sr and −0.38 eV for Pd, in equilibrium with solid Pd₂Si from the Materials Project and solid Sr₃Pd₂₀Si₆ from Alexandria. That heat depends on how stable solid Sr₃Pd₂₀Si₆ really is, for which only a predicted structure was used. The higher the heat at saturation, the less dissolves.", "With the Sr on Pd1, relaxing moves the nearest atoms: 2 Si by 0.31 to 0.59 Å outwards; 4 Pd by 0.18 Å outwards on average. The Sr ends 0.21 Å off the site, and as nearest neighbours has 4 Si at 2.86 to 3.43 Å and 9 Pd at 2.88 to 3.23 Å. By the cell's stress and the host's bulk modulus, each atom of Sr would swell the crystal by 16.9 Å³, or 117% of a mean atom's volume. For the fixed cell's strain, 0.12 eV has been taken off its energy there. For a large misfit, larger cells changed the heats by up to 0.2 eV in our three tests, and may change them by more. This state has no moments, and no run started with one on the solute.", "On Si the Sr would change the volume by +16.7 Å³, ends 0.52 Å off the site, and has 10 Pd at 2.63 to 3.12 Å. On Pd2 it would change the volume by +17.9 Å³, and has 10 Pd at 2.84 to 3.23 Å and 3 Si at 2.88 to 2.90 Å.", "No site between the atoms was calculated. Each cell was relaxed again after the Sr had been pushed 0.3 Å off its place, so that no symmetry could hold it. That gained no more than 0.02 eV. A lower form may still have been missed. Zero-point motion and the entropy of vibrations are left out.", "The remaining notes are on the crystal's structure and ground state.", "Learned potentials relaxed some other structures of this formula and put them higher, and DFT didn't calculate them, so one may still be lower."]}, "run_times": {"this_property": ["Choice of a supercell: 2 s on 16 vCPUs (AMD EPYC).", "r²SCAN single point (16 atoms, 576 k-points): 17 s on 16 vCPUs (AMD EPYC).", "r²SCAN single point, 8 runs: from 11 s (16 atoms, 576 k-points) to 4.8 min (64 atoms, 144 k-points) on 16 vCPUs (AMD EPYC), summing to 18 min.", "r²SCAN relaxation in a fixed cell, 9 runs (64 atoms, 3×3×3 k-mesh): from 64 s (4 steps) to 2.5 min (5 steps) on 16 vCPUs, summing to 17 min.", "Together these used 9.4 vCPU-hours.", "Its runs, timed or not, include those on the perfect crystal, but not any shared ones behind its elements' energies and its competing phases."]}}